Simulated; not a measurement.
{"formula": "HfAg", "space_group": "P4/nmm", "property": "cell", "units": {"volume": "Å³ per atom", "a": "Å", "c": "Å"}, "notes": ["A calculated cell leaves out zero-point and thermal expansion, unless its method names them.", "The starting structure is a calculated one from the Materials Project, with 4 atoms in the primitive cell.", "A method without structure_from relaxed the crystal itself. Its time sums all of its runs on this crystal, with any search of magnetic orders. A method with structure_from starts from that ground state, whose runs its time leaves out, and so does one with relaxed_again_from, which then relaxes the crystal by its own method. Runs on elements and free atoms, which many crystals share, are mostly left out too. Machines differ, so like runs' times can differ severalfold. K-points are counted before symmetry."], "calculated": {"learned potentials": [{"method": "MACE-MPA-0 (a learned potential that was trained on PBE), at its own relaxed structure and not DFT's", "program": "UPET 0.3.1; MACE 0.3.16; ASE 3.30", "calculation": "a look by learned potentials", "values": {"volume": 19.39}, "vCPU_hours": 0.46, "longest_run": "The learned potentials MACE-MPA-0, PET-MAD, PET-OMat and PET-OMATPES, relaxation in each (8 atoms): 59 s on 4 vCPUs (AMD EPYC)", "time_is_shared_with": ["PET-MAD", "PET-OMATPES", "PET-OMat"]}, {"method": "PET-MAD (a learned potential that was trained on r²SCAN), at its own relaxed structure and not DFT's", "program": "UPET 0.3.1; MACE 0.3.16; ASE 3.30", "calculation": "a look by learned potentials", "values": {"volume": 19.3}, "vCPU_hours": 0.46, "longest_run": "The learned potentials MACE-MPA-0, PET-MAD, PET-OMat and PET-OMATPES, relaxation in each (8 atoms): 59 s on 4 vCPUs (AMD EPYC)", "time_is_shared_with": ["PET-OMATPES", "PET-OMat", "MACE-MPA-0"]}, {"method": "PET-OMat (a learned potential that was trained on PBE), at its own relaxed structure and not DFT's", "program": "UPET 0.3.1; MACE 0.3.16; ASE 3.30", "calculation": "a look by learned potentials", "values": {"volume": 19.64}, "vCPU_hours": 0.46, "longest_run": "The learned potentials MACE-MPA-0, PET-MAD, PET-OMat and PET-OMATPES, relaxation in each (8 atoms): 59 s on 4 vCPUs (AMD EPYC)", "time_is_shared_with": ["PET-MAD", "PET-OMATPES", "MACE-MPA-0"]}, {"method": "PET-OMATPES (a learned potential that was trained on r²SCAN), at its own relaxed structure and not DFT's", "program": "UPET 0.3.1; MACE 0.3.16; ASE 3.30", "calculation": "a look by learned potentials", "values": {"volume": 19.28}, "vCPU_hours": 0.46, "longest_run": "The learned potentials MACE-MPA-0, PET-MAD, PET-OMat and PET-OMATPES, relaxation in each (8 atoms): 59 s on 4 vCPUs (AMD EPYC)", "time_is_shared_with": ["PET-MAD", "PET-OMat", "MACE-MPA-0"]}], "the local density approximation": [{"method": "LDA", "program": "our DFT code", "values": {"volume": 18.22, "a": 3.365, "c": 6.433}, "vCPU_hours": 0.08, "longest_run": "Our DFT code, LDA relaxation (4 atoms, 2,744 k-points, 5 steps): 27 s on 4 vCPUs (AMD EPYC)"}], "GGAs": [{"method": "AM05", "program": "VASP 6.6.1", "values": {"volume": 18.77, "a": 3.393, "c": 6.521}}, {"method": "BLYP", "program": "our DFT code", "values": {"volume": 20.65, "a": 3.484, "c": 6.803}, "vCPU_hours": 0.077, "longest_run": "Our DFT code, BLYP relaxation (4 atoms, 2,560 k-points, 6 steps): 29 s on 4 vCPUs (Intel Xeon)"}, {"method": "PBE", "program": "VASP 6.6.1", "values": {"volume": 19.68, "a": 3.443, "c": 6.641}}, {"method": "PBE", "program": "our DFT code", "values": {"volume": 19.73, "a": 3.445, "c": 6.652}, "vCPU_hours": 0.084, "longest_run": "Our DFT code, PBE relaxation (4 atoms, 2,700 k-points, 6 steps): 26 s on 4 vCPUs (AMD EPYC)"}, {"method": "PBEsol", "program": "our DFT code", "values": {"volume": 18.83, "a": 3.398, "c": 6.521}, "vCPU_hours": 0.088, "longest_run": "Our DFT code, PBEsol relaxation (4 atoms, 2,744 k-points, 5 steps): 33 s on 4 vCPUs (AMD EPYC)"}, {"method": "PBEsol", "program": "VASP 6.6.1", "values": {"volume": 18.78, "a": 3.395, "c": 6.519}}, {"method": "revPBE", "program": "our DFT code", "values": {"volume": 20.15, "a": 3.464, "c": 6.716}, "vCPU_hours": 0.074, "longest_run": "Our DFT code, revPBE relaxation (4 atoms, 2,560 k-points, 6 steps): 28 s on 4 vCPUs (AMD EPYC)"}, {"method": "RPBE", "program": "our DFT code", "values": {"volume": 20.31, "a": 3.471, "c": 6.743}, "vCPU_hours": 0.08, "longest_run": "Our DFT code, RPBE relaxation (4 atoms, 2,560 k-points, 6 steps): 29 s on 4 vCPUs (AMD EPYC)"}], "GGAs with dispersion forces": [{"method": "BEEF-vdW", "program": "VASP 6.6.1", "values": {"volume": 19.98, "a": 3.447, "c": 6.726}}, {"method": "optB86b-vdW", "program": "VASP 6.6.1", "values": {"volume": 19.11, "a": 3.412, "c": 6.567}}, {"method": "optB88-vdW", "program": "VASP 6.6.1", "values": {"volume": 19.44, "a": 3.429, "c": 6.616}}, {"method": "PBE+D3", "program": "our DFT code", "values": {"volume": 19.02, "a": 3.404, "c": 6.564}, "vCPU_hours": 0.084, "longest_run": "Our DFT code, PBE+D3 relaxation (4 atoms, 2,744 k-points, 5 steps): 30 s on 4 vCPUs (Intel Xeon)"}, {"method": "rev-vdW-DF2", "program": "VASP 6.6.1", "values": {"volume": 19.18, "a": 3.416, "c": 6.576}}, {"method": "revPBE+D3", "program": "our DFT code", "values": {"volume": 18.8, "a": 3.387, "c": 6.554}, "vCPU_hours": 0.076, "longest_run": "Our DFT code, revPBE+D3 relaxation (4 atoms, 2,744 k-points, 5 steps): 24 s on 4 vCPUs (AMD EPYC)"}, {"method": "rVV10", "program": "VASP 6.6.1", "values": {"volume": 19.95, "a": 3.459, "c": 6.671}}, {"method": "vdW-DF-cx", "program": "VASP 6.6.1", "values": {"volume": 18.84, "a": 3.397, "c": 6.529}}, {"method": "vdW-DF2", "program": "VASP 6.6.1", "values": {"volume": 21.17, "a": 3.503, "c": 6.899}}, {"method": "vdW-DF3-opt2", "program": "VASP 6.6.1", "values": {"volume": 19.1, "a": 3.412, "c": 6.564}}], "meta-GGAs": [{"method": "LAK", "program": "VASP 6.6.1", "values": {"volume": 20.47, "a": 3.463, "c": 6.83}}, {"method": "MS2", "program": "VASP 6.6.1", "values": {"volume": 18.81, "a": 3.391, "c": 6.544}}, {"method": "OFR2", "program": "VASP 6.6.1", "values": {"volume": 18.88, "a": 3.399, "c": 6.537}}, {"method": "revTPSS", "program": "VASP 6.6.1", "values": {"volume": 18.83, "a": 3.396, "c": 6.532}}, {"method": "r²SCAN", "program": "our DFT code", "values": {"volume": 19.31, "a": 3.423, "c": 6.592}, "vCPU_hours": 0.15, "longest_run": "Our DFT code, r²SCAN single point with band energies (4 atoms, 512 k-points, bands at 270 k-points): 18 s on 4 vCPUs (AMD EPYC)"}, {"method": "r²SCAN", "program": "VASP 6.6.1", "values": {"volume": 19.23, "a": 3.42, "c": 6.577}}, {"method": "r²SCAN", "program": "ABINIT 10.8.3", "values": {"volume": 19.28, "a": 3.422, "c": 6.587}}, {"method": "r²SCAN+D3", "program": "our DFT code", "values": {"volume": 19.0, "a": 3.405, "c": 6.554}, "vCPU_hours": 0.1, "longest_run": "Our DFT code, r²SCAN+D3 single point with band energies (4 atoms, 576 k-points, bands at 270 k-points): 17 s on 4 vCPUs (AMD EPYC)"}, {"method": "r²SCAN+D4", "program": "our DFT code", "values": {"volume": 19.18, "a": 3.415, "c": 6.576}, "vCPU_hours": 0.1, "longest_run": "Our DFT code, r²SCAN+D4 single point with band energies (4 atoms, 576 k-points, bands at 270 k-points): 17 s on 4 vCPUs (AMD EPYC)"}, {"method": "r²SCAN+rVV10", "program": "our DFT code", "values": {"volume": 19.05, "a": 3.41, "c": 6.555}, "vCPU_hours": 0.14, "longest_run": "Our DFT code, r²SCAN+rVV10 single point with density of states (4 atoms, 1,728 k-points): 17 s on 4 vCPUs (AMD EPYC)"}, {"method": "r²SCAN-L", "program": "VASP 6.6.1", "values": {"volume": 19.56, "a": 3.429, "c": 6.655}}, {"method": "SCAN", "program": "VASP 6.6.1", "values": {"volume": 18.85, "a": 3.396, "c": 6.538}}], "hybrid functionals": [{"method": "B3LYP", "program": "our DFT code", "values": {"volume": 20.29, "a": 3.462, "c": 6.772}, "vCPU_hours": 2.1, "longest_run": "Our DFT code, B3LYP relaxation (4 atoms, 405 k-points, 7 steps): 7.5 min on 16 vCPUs (Intel Xeon)"}, {"method": "HSE06", "program": "our DFT code", "values": {"volume": 19.61, "a": 3.438, "c": 6.637}, "vCPU_hours": 1.1, "longest_run": "Our DFT code, HSE06 relaxation (4 atoms, 405 k-points, 5 steps): 3.4 min on 16 vCPUs (AMD EPYC)"}, {"method": "HSE06", "program": "VASP 6.6.1", "values": {"volume": 19.45, "a": 3.344, "c": 6.958}}, {"method": "HSE06+D3", "program": "our DFT code", "values": {"volume": 18.63, "a": 3.38, "c": 6.52}, "vCPU_hours": 0.88, "longest_run": "Our DFT code, HSE06+D3 relaxation (4 atoms, 405 k-points, 5 steps): 2.8 min on 16 vCPUs (AMD EPYC)"}, {"method": "HSEsol", "program": "our DFT code", "values": {"volume": 18.99, "a": 3.404, "c": 6.555}, "vCPU_hours": 0.96, "longest_run": "Our DFT code, HSEsol relaxation (4 atoms, 405 k-points, 5 steps): 3.1 min on 16 vCPUs (AMD EPYC)"}, {"method": "PBE0", "program": "our DFT code", "values": {"volume": 19.61, "a": 3.441, "c": 6.626}, "vCPU_hours": 1.3, "longest_run": "Our DFT code, PBE0 relaxation (4 atoms, 405 k-points, 5 steps): 4.2 min on 16 vCPUs (Intel Xeon)"}, {"method": "r²SCAN0", "program": "our DFT code", "values": {"volume": 19.38, "a": 3.43, "c": 6.592}, "vCPU_hours": 0.8, "longest_run": "Our DFT code, r²SCAN0 relaxation (4 atoms, 405 k-points, 4 steps): 2.5 min on 16 vCPUs (AMD EPYC)"}, {"method": "r²SCANh", "program": "our DFT code", "values": {"volume": 19.35, "a": 3.426, "c": 6.596}, "vCPU_hours": 0.61, "longest_run": "Our DFT code, r²SCANh relaxation (4 atoms, 405 k-points, 4 steps): 1.8 min on 16 vCPUs (AMD EPYC)"}]}}